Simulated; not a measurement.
{"formula": "PdAu2", "space_group": "I4/mmm", "property": "orbital make-up of the electronic states", "method": {"name": "r²SCAN, with Löwdin's projections of the states", "program": "our DFT code", "known_error": "In our tests on 61 crystals, our DFT code and VASP agreed within 0.05 eV on a centre and 1 point on a share nine times in ten, but another choice of orbitals often changes a share by 10 to 60% of itself, and typically moves a centre by 0.1 eV, or by 0.3 for an early metal's d and 0.7 for a metal's p."}, "notes": ["Our DFT code projects the states on free atoms' orbitals, made orthogonal by Löwdin's method, and our own script averages over energy, so counts and shares are approximate.", "A shell's centre is the mean energy of the middle 80% of its filled states, over all its element's atoms, and its marks are the means around their 10% and 90% points. Its count includes its share of the bonds, so a formally empty shell has one too.", "Energies are from the Fermi level, and states are counted down to −12 eV. A shell may have gaps between its marks, so its centre is a mean and needn't be a level. Weight in a distant band can pull a mark far out, and the centre too.", "Densities of states are of both spins, and are converged to about 5%, except beside narrow peaks and in dips. Those at the Fermi level are averaged over about 0.1 eV, so beside a steep edge they take in its tail.", "The rest of the states lies in shells that aren't named, such as most elements' outer s, or in no orbital, as between the atoms. Most metals' empty p shells aren't projected on, so their neighbours' counts and shares take in part of that weight.", "These states are calculated without spin–orbit coupling, which would split Au 5d."], "structure": {"cell": {"a": 2.908, "c": 11.79}, "sites": [["Pd", "2a", 0, 0, 0], ["Au", "4e", 0, 0, 0.3372]], "relaxed_in": "r²SCAN", "starting_structure": "a calculated one from the Open Quantum Materials Database"}, "values": {"filled_shells": {"Pd 4d": {"electrons_per_atom": 9.4, "centre_eV": -2.09, "lower_mark_eV": -4.8, "upper_mark_eV": -0.7}, "Au 5d": {"electrons_per_atom": 9.7, "centre_eV": -4.06, "lower_mark_eV": -6.0, "upper_mark_eV": -1.7}}, "states_at_the_fermi_level_per_eV_per_atom": 0.37, "mean_states_per_eV_per_atom_in_ranges_from_the_fermi_level": {"−1.5 to 0 eV": 1.31, "−0.3 to 0 eV": 0.42, "0 to 0.3 eV": 0.31, "0 to 1.5 eV": 0.27}, "shares_at_the_fermi_level_percent": {"Pd 4d": 43, "Au 5d": 20, "the rest": 37}, "states_at_the_fermi_level_per_eV_per_atom_of_its_element": {"Pd 4d": 0.49, "Au 5d": 0.11}}, "ground_state": {"method": "r²SCAN", "program": "our DFT code", "energy_above_hull_meV_per_atom": 18, "magnetic_order": "none"}, "notes_on_the_results": {"notes": ["Within 1.5 eV of the Fermi level the density of states, per eV and atom and averaged over about 0.1 eV, is highest (2.13) at −0.85 eV. Within 1.5 eV of the Fermi level it is lowest (0.24) at +0.95 eV.", "The remaining notes are on the crystal's structure and ground state.", "Another structure of this formula, one from Alexandria in space group C2/m, lies 11 meV per atom below the crystal."]}, "run_times": {"this_property": ["Our DFT code, r²SCAN single point with density of states (3 atoms, 13×13×13 k-mesh, 23×23×23 k-mesh for the density of states): 47 s on 4 vCPUs (Intel Xeon)."]}}